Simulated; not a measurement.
{"formula": "K2Pb3Br8", "space_group": "C2/m", "property": "electric field gradients and quadrupole couplings", "method": {"name": "r²SCAN+rVV10", "program": "dft", "known_error": "In our tests on 74 crystals, 83 quadrupole couplings of various elements lay typically 10% from the measured ones, and within 25% four times in five, though small ones can be far off."}, "notes": ["The gradients are for atoms at rest. Vzz is the tensor's principal value of largest size. A coupling is the size of eQVzz/h, for the isotope's tabulated quadrupole moment Q (Stone, IAEA, INDC(NDS)-0833, 2021). A site's number counts its element's sites in the structure's order.", "Spin–orbit coupling is left out, which can move the gradients at and beside Pb. In our tests it moved some heavy elements' by next to nothing, and Bi's in Bi₂Se₃ by over half.", "We haven't compared a gradient at Pb1 and Pb2 with measurement, so the known error doesn't cover it.", "The remaining notes are on the crystal's structure and ground state.", "Without spin–orbit coupling, the gap in r²SCAN+rVV10 of a halide of Tl or Pb is typically about 10% too narrow.", "With spin–orbit coupling a gap in r²SCAN+rVV10 is usually too narrow, so it needn't be nearer the real one than the gap without."], "values": {"sites": {"K": {"Vzz_1e21_V_per_m2": -0.73, "asymmetry": 0.26, "isotope": "39K", "quadrupole_coupling_size_MHz": 1.06, "highest_NQR_line_MHz": 0.537}, "Pb1": {"Vzz_1e21_V_per_m2": 6.84, "asymmetry": 0.45}, "Pb2": {"Vzz_1e21_V_per_m2": 3.09, "asymmetry": 0.27}, "Br1": {"Vzz_1e21_V_per_m2": 3.71, "asymmetry": 0.73, "Vzz_axis": "along its bonds to K and Pb", "isotope": "79Br", "quadrupole_coupling_size_MHz": 27.7, "highest_NQR_line_MHz": 15.0}, "Br2": {"Vzz_1e21_V_per_m2": -15.3, "asymmetry": 0.08, "Vzz_axis": "at 89° to its shortest bond (to Pb)", "isotope": "79Br", "quadrupole_coupling_size_MHz": 114, "highest_NQR_line_MHz": 57.1}, "Br3": {"Vzz_1e21_V_per_m2": -10.6, "asymmetry": 0.05, "Vzz_axis": "towards a neighbouring K", "isotope": "79Br", "quadrupole_coupling_size_MHz": 79.5, "highest_NQR_line_MHz": 39.8}}}, "structure": {"cell": {"a": 16.029, "b": 8.781, "c": 7.53, "beta": 108.56}, "sites": [["K", "4i", 0.2636, 0, 0.8378], ["Pb", "2a", 0, 0, 0], ["Pb", "4h", 0, 0.2603, 0.5], ["Br", "4i", 0.1145, 0, 0.4097], ["Br", "4i", 0.3818, 0, 0.557], ["Br", "8j", 0.115, 0.2363, 0.904]], "relaxed_in": "r²SCAN+rVV10", "starting_structure": "a calculated one from the Open Quantum Materials Database"}, "ground_state": {"method": "r²SCAN+rVV10", "program": "dft", "energy_above_hull_meV_per_atom": 51, "magnetic_order": "none"}, "notes_on_the_results": {"notes": ["By Löwdin's projections, Br1's p orbital along the axis of Vzz holds 1.80 electrons, and the two across it 1.83 each on average; Br2's p orbital along the axis of Vzz holds 1.94 electrons, and the two across it 1.77 each on average; Br3's p orbital along the axis of Vzz holds 1.93 electrons, and the two across it 1.80 each on average. These counts move charge from anions to cations, so they compare only between sites with like neighbours, and to about 0.03 electron. In our tests an imbalance of under 0.2 electron followed the gradient poorly."]}, "run_times": {"this_property": ["r²SCAN+rVV10 single point with electric field gradients (13 atoms, 84 k-points): 21 s on 16 vCPUs (Intel Xeon).", "r²SCAN+rVV10 single point (13 atoms, 84 k-points): 20 s on 16 vCPUs (Intel Xeon).", "Together these used 11 vCPU-minutes."]}}